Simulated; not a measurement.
{"property": "energy of a planar fault", "host": "InP", "host_structure": "zinc-blende", "fault": "intrinsic stacking fault on (1 1 1)", "condition": "−2% of biaxial strain", "series": ["The intrinsic stacking fault on (1 1 1) in zinc-blende InP, by biaxial strain"], "definition": "The energy is the excess over the perfect crystal, for each unit of the fault's area. The strain lies in the fault's plane, and the crystal is free along the normal.", "method": "r²SCAN, with plane waves and PAW, in a periodic cell of 28 atoms with no vacuum, and one fault in its 48 Å. The stacking defines the structure, so none was searched for. The atoms and the cell relaxed along the normal, keeping the threefold symmetry. The plane waves faded out smoothly about a cutoff of 360 eV, with Gaussian smearing of 0.01 eV, and energies are taken to zero width. It was relaxed on 7×7×1 k-points, and its energy is on 11×11×1. The DFT code's search for lower electronic states ran on each final structure, and included magnetic ones. HSE06, PBEsol and LDA repeated it as single points on r²SCAN's structures, at 300, 300 and 300 eV. The structures were scaled by 0.995 for PBEsol and 0.987 for LDA, which brings the pure host to that functional's own volume. HSE06 took the coarser mesh, and its energies add r²SCAN's change from that to the finer one. TASK gave band edges alone. There is no spin–orbit coupling, and no vibration or temperature. Neighbours are listed out to 3.12 Å, or to 1.22 times the nearest one's distance if that is more.", "known_errors": "Against measured intrinsic, I2 and single Shockley faults in 20 semiconductors, the median error was 10% (6 mJ/m²) in r²SCAN, 11% in HSE06, 18% in PBEsol and 29% in LDA. r²SCAN missed by a factor of 1.7 to 4.6 in ZnO, where it was low, and in GaN, InN, BeO, ZnS and ZnSe, where it was high. Other stackings' energies weren't checked. Cells half as long again moved 14 faults' energies by 1.2 mJ/m² (0.5%) on average, and at most by 9 (2.5%). The effect of strain or of carriers hasn't been checked against measurements.", "fault_energy_mJ_per_m2": {"r2SCAN": 13.1, "HSE06": 11.4, "PBEsol": 12.7, "LDA": 14.3}, "agreement": "The methods agree on the sign. They span 2.9, or 23% of their mean size.", "band_edges": {"about": "These are one-electron levels of the repeated cell, with no exciton. Each shift is from the perfect crystal's edge, aligned by the atoms' potentials midway between faults, and a narrowing over the gap means that the bands overlap. r²SCAN looked for the edges at the crystal's valleys and along lines of the plane's zone, and the other functionals took its best k-points, which are in the cell's first two reciprocal vectors. A share is a level's within 4 Å of a fault's middle, where 21% of the atoms lie. A level that the fault binds weakly or repels depends on the faults' spacing, and on the field that their steps of potential leave between them. A shift away from the gap comes from the repetition, and a lone fault has none. Against 12 measured falls of an exciton's energy at stacking faults, HSE06's narrowing had a median error of 23% (0.03 eV). It was within 15% for six of seven faults in 4H-SiC and 78% too large for the (4,1) fault, and 31 to 52% too small in GaN, ZnO and GaAs. Other boundaries' levels weren't checked. Cells half as long again moved five narrowings by 0.02 eV (14%) on average, and more than doubled 3C-SiC's, which is polar.", "HSE06": {"perfect_gap_eV": 1.414, "narrowing_eV": -0.002, "last_filled_level": {"shift_eV": 0.009, "share_near_a_fault": 0.33, "k_in_the_plane": [0.0, 0.0]}, "first_empty_level": {"shift_eV": 0.01, "share_near_a_fault": 0.19, "k_in_the_plane": [0.0, 0.0]}}, "r2SCAN": {"perfect_gap_eV": 1.083, "narrowing_eV": -0.003, "last_filled_level": {"shift_eV": 0.008, "share_near_a_fault": 0.33, "k_in_the_plane": [0.0, 0.0]}, "first_empty_level": {"shift_eV": 0.01, "share_near_a_fault": 0.19, "k_in_the_plane": [0.0, 0.0]}}, "TASK": {"perfect_gap_eV": 1.867, "narrowing_eV": -0.004, "last_filled_level": {"shift_eV": 0.006, "share_near_a_fault": 0.3, "k_in_the_plane": [0.0, 0.0]}, "first_empty_level": {"shift_eV": 0.011, "share_near_a_fault": 0.19, "k_in_the_plane": [0.0, 0.0]}}, "agreement_on_the_narrowing": "Every method is within 0.01 of zero."}, "rise_in_an_electron's_potential_energy_across_the_fault_towards_the_cation_face_eV": {"r2SCAN": 0.014, "HSE06": 0.021, "PBEsol": 0.009, "LDA": 0.003}, "at_the_fault_r2SCAN": {"energy_for_each_cell_of_the_plane_meV": 11.8, "area_of_that_cell_ang2": 14.51, "on_the_coarser_mesh_mJ_per_m2": 12.8, "expansion_along_the_normal_ang": 0.01, "layers_by_cubic_or_hexagonal_stacking": "cccccchhcccccc", "nearest_inequivalent_atoms": [{"element": "P", "height_ang": -3.91, "stacking": "cubic", "neighbours_ang": "3 In at 2.530, 1 In at 2.550", "bader_charge_e": -0.98}, {"element": "In", "height_ang": -3.01, "stacking": "hexagonal", "neighbours_ang": "3 P at 2.530, 1 P at 2.556", "bader_charge_e": 0.98}, {"element": "P", "height_ang": -0.45, "stacking": "hexagonal", "neighbours_ang": "3 In at 2.530, 1 In at 2.556", "bader_charge_e": -0.98}, {"element": "In", "height_ang": 0.45, "stacking": "hexagonal", "neighbours_ang": "3 P at 2.530, 1 P at 2.555", "bader_charge_e": 0.98}, {"element": "P", "height_ang": 3.01, "stacking": "hexagonal", "neighbours_ang": "3 In at 2.529, 1 In at 2.555", "bader_charge_e": -0.98}, {"element": "In", "height_ang": 3.91, "stacking": "cubic", "neighbours_ang": "3 P at 2.529, 1 P at 2.550", "bader_charge_e": 0.98}]}, "perfect_crystal_r2SCAN": {"space_group": "F-43m (216)", "unstrained_cell_to_which_the_indices_refer": {"a_ang": 5.907, "b_ang": 5.907, "c_ang": 5.907, "alpha": 90.0, "beta": 90.0, "gamma": 90.0}, "bulk_modulus_at_fixed_shape_and_sites_GPa": 68, "unstrained_gap_eV": 1.03, "stress_xx_yy_zz_GPa_tension_positive": [-3.1, -3.1, 0.0], "atoms": [{"element": "P", "neighbours_ang": "3 In at 2.529, 1 In at 2.551", "bader_charge_e": -0.98}, {"element": "In", "neighbours_ang": "3 P at 2.529, 1 P at 2.551", "bader_charge_e": 0.98}]}, "structure_r2SCAN": {"space_group": "P3m1 (156)", "cell_ang": [[4.093, 0.0, 0.0], [2.047, 3.545, 0.0], [0.0, 0.0, 48.328]], "atoms_ang": ["In 0.000 0.000 -0.006", "P 0.000 0.000 2.545", "In 4.093 2.363 3.446", "P 4.093 2.363 5.996", "In 2.047 1.182 6.897", "P 2.047 1.182 9.448", "In 0.000 0.000 10.348", "P 0.000 0.000 12.899", "In 4.093 2.363 13.799", "P 4.093 2.363 16.350", "In 2.047 1.182 17.250", "P 2.047 1.182 19.800", "In 0.000 0.000 20.703", "P 0.000 0.000 23.259", "In 2.047 1.182 24.161", "P 2.047 1.182 26.717", "In 0.000 0.000 27.617", "P 0.000 0.000 30.166", "In 4.093 2.363 31.067", "P 4.093 2.363 33.617", "In 2.047 1.182 34.518", "P 2.047 1.182 37.069", "In 0.000 0.000 37.969", "P 0.000 0.000 40.520", "In 4.093 2.363 41.420", "P 4.093 2.363 43.971", "In 2.047 1.182 44.872", "P 2.047 1.182 47.422"]}, "run_times": ["r²SCAN relaxation of the perfect crystal, in the DFT code (2 atoms): 7 s on 8 vCPUs (AMD EPYC).", "r²SCAN relaxation of a fault, with single points of it and of the perfect crystal, in the DFT code (28 atoms): 78 s on 16 vCPUs (AMD EPYC).", "HSE06 single points on r²SCAN's structures, in the DFT code (28 atoms): 584 s on 16 vCPUs (Intel Xeon).", "PBEsol search for the perfect crystal's volume, in the DFT code (2 atoms): 4 s on 8 vCPUs (AMD EPYC).", "PBEsol single points on r²SCAN's structures, in the DFT code (28 atoms): 190 s on 16 vCPUs (Intel Xeon).", "LDA search for the perfect crystal's volume, in the DFT code (2 atoms): 4 s on 8 vCPUs (AMD EPYC).", "LDA single points on r²SCAN's structures, in the DFT code (28 atoms): 136 s on 16 vCPUs (Intel Xeon).", "TASK single points on r²SCAN's structures, in the DFT code (28 atoms): 272 s on 16 vCPUs (Intel Xeon)."]}